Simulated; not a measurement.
{"formula": "Cs2MoBrCl6", "space_group": "P-1", "property": "magnetic ground state among collinear orders", "method": {"name": "r²SCAN+U+rVV10 (U = 2.7 eV on Mo)", "program": "dft", "known_error": "On oxides and halides with a U in our tests, it told rightly whether a magnet has a net moment or is an antiferromagnet in 158 of 184, missed measured ordered moments by 0.3 μB on average, and gave an order to 10 of 11 that really have none. Its competing phases and elements may have used any of our builds. Put on one zero, their energies agreed within 0.13 meV per atom in nine of ten, but about one magnetic run in fifty ended in another state."}, "notes": ["The moments are spins alone, and a site's is that within a sphere whose radius is about 0.4 of its atom's shortest bond. That holds only a third to three quarters of a 4d or 5d ion's spin.", "A label such as Cl2 counts that element's sites, in the structure's order."], "caution": "Some of these results are doubtful; see the notes after them.", "values": {"magnetic_order": "ferrimagnetic", "kind_of_order_is_decided_in_this_method": false, "net_moment_μB_per_formula_unit": 1.0, "magnetisation_T": 0.037, "site_moments_μB": {"Mo": 1.36, "Br": -0.52, "Cl2": -0.13}, "list_of_orders": [{"order": "spins opposed in none of the Mo–Mo pairs at 5.90 Å, all at 7.00 Å and all at 8.69 Å", "energy_meV_per_magnetic_atom": 0.0}, {"order": "parallel spins on Mo with Br opposed", "energy_meV_per_magnetic_atom": 0}, {"order": "spins opposed in all of the Mo–Mo pairs at 5.90 Å, all at 7.00 Å and all at 8.69 Å", "energy_meV_per_magnetic_atom": 3.6}, {"order": "spins opposed in all of the Mo–Mo pairs at 5.90 Å, none at 7.00 Å and none at 8.69 Å", "energy_meV_per_magnetic_atom": 3.7}]}, "structure": {"cell": {"a": 5.9, "b": 7, "c": 8.686, "alpha": 109.25, "beta": 108.97, "gamma": 92.05}, "sites": [["Cs", "2i", 0.4049, 0.6318, 0.2802], ["Mo", "1a", 0, 0, 0], ["Br", "1g", 0, 0.5, 0.5], ["Cl", "2i", 0.1643, 0.2, 0.8746], ["Cl", "2i", 0.1844, 0.7227, 0.8819], ["Cl", "2i", 0.3583, 0.1243, 0.2645]], "relaxed_in": "r²SCAN+U+rVV10 (U = 2.7 eV on Mo)", "starting_structure": "a calculated one from the Alexandria database"}, "ground_state": {"method": "r²SCAN+U+rVV10", "program": "dft", "energy_above_hull_meV_per_atom": 117}, "notes_on_the_results": {"notes": ["By their coarse meshes of k-points, the list's energies can be several meV off.", "The crystal's relaxation began in space group P1 with 10 atoms in the primitive cell, and ended within 0.03 Å of the higher symmetry of space group P-1.", "The magnetic order is undecided, since the lowest states are too close to rank with confidence. One of them has opposed spins and no net moment, and the values are for another.", "This is the lowest state found from 14 collinear starts. The list's distances and energies, per Mo, are from rougher runs with fewer k-points, on the structure relaxed from parallel spins. With the two compared states relaxed and with the full k-points, the best other state lies within 0.1 meV per Mo of it. The gap depends on the order: in r²SCAN+U+rVV10 and on the same k-points, another state, with opposed spins and no net moment, has a gap that is 0.08 eV wider. The list leaves out further states, from +167 up.", "By our own fit to the orders' energies, the couplings compete. So a non-collinear order, which this search leaves out, may be lower.", "The electrons with a U may settle in several states, and this is the lowest that a search found in this cell.", "The gap in r²SCAN+U+rVV10 may be too narrow, but a U on Mo or W can also open a gap in a crystal that is really a metal."]}}